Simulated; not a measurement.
{"formula": "AsSe2", "space_group": "C2/m", "property": "surface energy and band edges", "of": {"face": "(3 1 -2)", "termination": "Se, with Se at 0.21 Å and Se at 0.46 Å beneath it as cut"}, "method": {"name": "r²SCAN+rVV10 on a slab, with HSE06 for the band edges that are marked so", "program": "dft", "known_error": "In our tests on ten faces, ionisation energies were on average 0.4 eV off in HSE06 and 0.8 in r²SCAN, and up to 1.1 and 1.7 too low (MgO), and seven faces' affinities 0.3 and 0.4 eV off on average, and up to 0.9 and 1.2; the surface energy is untested."}, "notes": ["Layers, chains or molecules can stay where the learned potential left them, with forces under the limit, so the outer atoms' moves are unsure.", "The cut breaks 8.1 As–Se (2.71 to 2.74 Å) bonds per nm², for the two new faces together.", "The slab is bare and stoichiometric. A learned potential (PET-OMat) chose its cut and starting positions, from which r²SCAN+rVV10 relaxed it, with its middle held. A reconstruction may have been missed."], "caution": "Some of these results are doubtful; see the notes after them.", "structure": {"cell": {"a": 15.691, "b": 3.849, "c": 12.05, "beta": 124.97}, "sites": [["As", "4i", 0.1293, 0, 0.4377], ["As", "4i", 0.1836, 0, 0.0597], ["Se", "4i", 0.1675, 0, 0.8498], ["Se", "4i", 0.2973, 0, 0.6496], ["Se", "4i", 0.4084, 0, 0.4375], ["Se", "4i", 0.467, 0, 0.0671]], "relaxed_in": "r²SCAN+rVV10", "starting_structure": "a guess, made by putting other elements into another crystal's structure, and relaxing or resizing it with learned potentials", "slab": {"atoms": 72, "thickness_A": 18.2, "surface_cell": {"a": 9.74, "b": 10.1, "gamma": 87.8}}}, "values": {"surface_energy_J_per_m2": 0.25, "ionisation_energy_eV": 4.95, "electron_affinity_eV": 4.23, "ionisation_energy_hse06_eV": 5.12, "electron_affinity_hse06_eV": 4.04, "gap_at_face_eV": 0.72, "tensile_surface_stress_averaged_over_directions_N_per_m": -0.5, "outer_atoms_move_out_from_slab_middle_A": {"Se": 0.03}}, "ground_state": {"method": "r²SCAN+rVV10", "program": "dft", "energy_above_hull_meV_per_atom": 37, "magnetic_order": "none"}, "notes_on_the_results": {"notes": ["The surface energy isn't converged with thickness: a thinner slab gives 0.32 J/m².", "The remaining notes are on the crystal's structure and ground state.", "Another structure of this formula, one from Alexandria in space group C2, lies 22 meV per atom below the crystal.", "At its size, the gap in r²SCAN+rVV10 is typically 20 to 40% too narrow, by our tests, and can be under half the real one."]}, "run_times": {"this_property": ["The learned potential PET-OMat, first guess at the structure, which DFT may not use (12 atoms): 8 s on 4 vCPUs (AMD EPYC).", "The learned potential PET-OMat, screening and relaxations of candidate slabs, 3 runs (at most 128 atoms): from 64 s (1 face) to 5.0 min (15 faces) on 16 vCPUs (Intel Xeon), summing to 7.2 min.", "r²SCAN+rVV10 single point, 13 runs: from 14 s (12 atoms, 128 k-points) to 2.4 min (72 atoms, 12 k-points, cell with vacuum) on 16 vCPUs (Intel Xeon), summing to 12 min.", "r²SCAN+rVV10 relaxation in a fixed cell, 6 runs (cell with vacuum): from 89 s (24 atoms, 18 k-points, 7 steps) to 3.9 min (72 atoms, 9 k-points, 7 steps) on 16 vCPUs (Intel Xeon), summing to 14 min.", "r²SCAN+rVV10 single point with band energies, 3 runs (cell with vacuum): from 2.8 min (72 atoms, 9 k-points, bands at 14 k-points) to 4.2 min (36 atoms, 32 k-points, bands at 35 k-points) on 16 vCPUs (Intel Xeon), summing to 10 min.", "r²SCAN+rVV10 single point with band energies, 2 runs (12 atoms, bands at 1 k-point): 21 s (54 k-points) and 24 s (81 k-points) on 4 vCPUs (Intel Xeon).", "HSE06 single point with band energies (12 atoms, 54 k-points, bands at 8 k-points): 38 s on 16 vCPUs (AMD EPYC).", "HSE06 single point, 3 runs (cell with vacuum): from 83 s to 5.0 min (both of those: 48 atoms, 4 k-points) on 16 vCPUs, summing to 8.8 min.", "Together these used 14 vCPU-hours.", "These runs were for 3 cuts of its faces together."]}}